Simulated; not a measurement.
{"title": "Infrared bands before and after a step. PH₃(g) → PH₂* + H*, at two neighbouring top atoms (bare Si and bare Si) on otherwise H-covered Si(111)", "sort": "dissociative adsorption", "process": "epitaxy on Si from the vapour, or its doping, pretreatment or contamination", "equation": "PH₃(g) → PH₂* + H*", "surface": "H-covered Si(111): unreconstructed. Each dangling bond bears H, except at the reacting site. The site is two neighbouring top atoms (Si and Si), which are bare. What it costs to uncover a site isn't counted. In the equation, * marks a group on the surface.", "molecules": ["phosphine"], "series": [{"series": "dissociative adsorption, as the face changes (reaction: PH₃(g) → PH₂* + H*; crystal: Si; cover of the other sites: H)", "what_changes": "the face", "here": "(111), at two neighbouring top atoms (bare Si and bare Si)"}, {"series": "dissociative adsorption, as the reaction changes (crystal: Si; face: (111); cover of the other sites: H; at two neighbouring top atoms (bare Si and bare Si))", "what_changes": "the reaction", "here": "PH₃(g) → PH₂* + H*"}, {"series": "dissociative adsorption, as the crystal changes (reaction: PH₃(g) → PH₂* + H*; face: (111); cover of the other sites: H; site: two neighbouring top atoms)", "what_changes": "the crystal", "here": "Si, at two neighbouring top atoms (bare Si and bare Si)"}], "method": {"structures": "The slab has 8 atomic layers, and was built at the bulk's r²SCAN+rVV10 lattice constants. Its lowest two layers are held, as is the underside's ending of H. The top's reconstruction and cover were chosen, and weren't tested against others. A learned potential (or in a few steps a rule) proposed the step's product, and r²SCAN+rVV10 in our DFT code relaxed it and the surface before the step. Lower forms may exist. The periodic cell is 11.53 by 11.53 Å at 120°, with about 10 Å of vacuum along z. For this record each method relaxed all but the 27 held atoms again, in that same cell, by our quasi-Newton optimiser on VASP's forces, to 0.015 eV/Å unless a doubt says otherwise.", "dft": "Plane-wave PAW DFT in VASP 6.6.1, with a cutoff of 520 eV, a 2×2 mesh of k-points shifted from Γ by 0.5 and 0.5 of a step, Gaussian smearing of 0.02 eV, a dipole correction, and no spin unless a note says so. A value is r²SCAN+rVV10's unless it names another method.", "vibrations": "Each method's force constants are from central differences of its forces, at ±0.03 Å, or ±0.015 Å for an H on C, N, O, F or another H. Only the atoms whose positions are listed move: the added and the reacting groups, some other groups whose bond to H the step stretches, shortens or turns, and some of the atoms that hold them. The others are held in place, and atoms that a translation of the slab relates share their constants.", "bands": "A band gathers nearby modes with one assignment, and gives their summed intensity and their mean wavenumber, weighted by the intensities of r²SCAN+rVV10's modes. Another method's modes, and those with every moving H replaced by D, are matched by overlap, and left out where that is poor. Modes under 300 cm⁻¹ aren't given, nor the slab's own, nor most that are dark because like groups move out of phase. A band's coupling is the kinetic energy that the held neighbours would have as free masses, as a share of its own. It's stated from 4%, where the band is less sure, and the band is left out from 8%, or from 30% for a ligand's own motion. Some that are given still lie among the slab's own phonons, and would mix with them.", "assignments": "Our code makes the assignments, by each bond's share of the potential energy and the bends' kinetic energies. Shares are rough for bends, and for bonds in a ring or a bridge, so a name with a share under half is unsure too. “On” lists a group's bonded neighbours, and a dash says nothing of a bond's order. Symmetric and antisymmetric compare a bridge's bonds to like atoms, and otherwise the like bonds of the atom that is named first. A force constant is the Cartesian one between the bond's two atoms, along the bond, and not a valence one.", "intensities": "An intensity is the usual double-harmonic one, per mole of cells, for only the named directions of the field. The normal one is from the slope of the whole cell's dipole, so it includes the slab's screening, and is that for a field in the vacuum. That slope is found from the forces in fields of ±0.1 V/Å. The in-plane one sums both directions, from PBEsol's Born charges by perturbation theory, with no dipole correction. These are rough on so few k-points, and what their sum misses zero by is taken off the slab's own heavy atoms. ", "anharmonicity": "“With anharmonicity” is an estimate for stretches of H, which takes each bond as a Morse oscillator whose exponent is from DFT's forces at ±0.06 Å, with one exponent for all of a carbon's H. It's rough for hydrogen-bonded groups."}, "known_errors": ["Against 31 measured bands of groups on semiconductors, r²SCAN+rVV10's wavenumbers (with anharmonicity for stretches of H, and otherwise harmonic) are a median 0.6% off, or 12 cm⁻¹, with 12 too high. 30 are within 6%, and the worst is 7% off. Of 23 differences of 20 cm⁻¹ or more between like bands, 23 have the right sign, and their median error is 30%. That passed our marks, which were a median of 2.5%, nine in ten within 6%, four signs in five, and differences to 50%.", "Intensities weren't checked on surfaces. In 21 measured bands of 8 small gases, r²SCAN+rVV10's are a median 18% off, and lie between 0.7 and 1.6 times the measured ones, which are themselves unsure by 10 to 20%.", "On 10 structures, letting one more shell of atoms move moved the bands above 1200 cm⁻¹ by a median of under 0.1% (at most 0.9%), and moved or split the lower ones by a median 0.7% (at most 7.4%). The former's intensities of over 10 km/mol changed by a median of under 1% (at most 87%).", "On 10 structures, a cutoff of 800 eV with finer grids (or on a metal a finer k-mesh and semicore shells) moved the bands above 1200 cm⁻¹ by a median 0.4% (at most 0.9%), and moved or split the lower ones by a median 0.2% (at most 2.1%). The former's intensities of over 10 km/mol changed by a median 3% (at most 25%).", "Wavenumbers are unscaled, and are for this one structure at rest, with its periodic images moving in phase. Overtones, Fermi resonances, line widths, temperature, other conformers and sites, and coupling to groups that are held are all left out."], "after_the_step": {"moving_atoms": "Si₂PH₃", "modes_given": "9 of 18", "bands": [{"assignment": "antisymmetric P–H stretch of PH₂ on Si", "at": "P89", "modes": 1, "harmonic_per_cm": {"r²SCAN+rVV10": 2373, "rev-vdW-DF2": 2284, "PBEsol": 2303}, "with_anharmonicity_per_cm": 2282, "harmonic_with_D_per_cm": 1706, "normal_intensity_km_per_mol": {"r²SCAN+rVV10": 0.0, "rev-vdW-DF2": 0.0, "PBEsol": 0.0}, "in_plane_intensity_km_per_mol": {"PBEsol": 29}, "bond_Å": {"r²SCAN+rVV10": 1.423, "rev-vdW-DF2": 1.436, "PBEsol": 1.437}, "force_constant_eV_per_Å2": 19.6}, {"assignment": "symmetric P–H stretch of PH₂ on Si", "at": "P89", "modes": 1, "harmonic_per_cm": {"r²SCAN+rVV10": 2363, "rev-vdW-DF2": 2273, "PBEsol": 2290}, "with_anharmonicity_per_cm": 2273, "harmonic_with_D_per_cm": 1694, "normal_intensity_km_per_mol": {"r²SCAN+rVV10": 2.6, "rev-vdW-DF2": 2.5, "PBEsol": 2.0}, "in_plane_intensity_km_per_mol": {"PBEsol": 13}, "bond_Å": {"r²SCAN+rVV10": 1.423, "rev-vdW-DF2": 1.436, "PBEsol": 1.437}, "force_constant_eV_per_Å2": 19.6}, {"assignment": "Si–H stretch of SiH on three Si", "at": "Si1", "modes": 1, "harmonic_per_cm": {"r²SCAN+rVV10": 2150, "rev-vdW-DF2": 2072, "PBEsol": 2089}, "with_anharmonicity_per_cm": 2070, "harmonic_with_D_per_cm": 1546, "in_plane_intensity_km_per_mol": {"PBEsol": 0.2}, "bond_Å": {"r²SCAN+rVV10": 1.495, "rev-vdW-DF2": 1.508, "PBEsol": 1.508}, "force_constant_eV_per_Å2": 15.9}, {"assignment": "scissor of PH₂ on Si", "at": "P89", "modes": 1, "harmonic_per_cm": {"r²SCAN+rVV10": 1075, "rev-vdW-DF2": 1044, "PBEsol": 1021}, "harmonic_with_D_per_cm": 772}, {"assignment": "rock of PH₂ on Si", "at": "P89", "modes": 1, "harmonic_per_cm": {"r²SCAN+rVV10": 688, "rev-vdW-DF2": 670, "PBEsol": 657}, "harmonic_with_D_per_cm": 510, "normal_intensity_km_per_mol": {"r²SCAN+rVV10": 0.0, "rev-vdW-DF2": 0.0, "PBEsol": 0.0}}, {"assignment": "wag of PH₂ on Si", "at": "P89", "modes": 1, "harmonic_per_cm": {"r²SCAN+rVV10": 633, "rev-vdW-DF2": 625, "PBEsol": 604}, "harmonic_with_D_per_cm": 490, "normal_intensity_km_per_mol": {"r²SCAN+rVV10": 0.2, "rev-vdW-DF2": 0.4, "PBEsol": 0.2}}, {"assignment": "bend of SiH on three Si", "at": "Si1", "modes": 2, "harmonic_per_cm": {"r²SCAN+rVV10": 627, "rev-vdW-DF2": 603, "PBEsol": 590}, "harmonic_with_D_per_cm": 468, "normal_intensity_km_per_mol": {"r²SCAN+rVV10": 0.0, "rev-vdW-DF2": 0.0, "PBEsol": 0.0}}, {"assignment": "Si–P stretch of PH₂ on Si", "at": "P89", "mixed_with": "motion of the slab's own bonds (17%)", "modes": 1, "harmonic_per_cm": {"r²SCAN+rVV10": 460, "rev-vdW-DF2": 443, "PBEsol": 452}, "harmonic_with_D_per_cm": 447, "normal_intensity_km_per_mol": {"r²SCAN+rVV10": 1.8, "rev-vdW-DF2": 1.6, "PBEsol": 1.7}, "in_plane_intensity_km_per_mol": {"PBEsol": 0.0}, "bond_Å": {"r²SCAN+rVV10": 2.273, "rev-vdW-DF2": 2.289, "PBEsol": 2.275}, "force_constant_eV_per_Å2": 9.1}], "agreement": "rev-vdW-DF2's wavenumbers lie a mean 3.2% below r²SCAN+rVV10's, and it agrees on the order of 4 of 4 pairs of bands 20 to 200 cm⁻¹ apart. PBEsol's wavenumbers lie a mean 3.8% below r²SCAN+rVV10's, and it agrees on the order of 4 of 4 pairs of bands 20 to 200 cm⁻¹ apart.", "positions_Å": "Si1 0.00 2.21 16.41; Si5 1.92 5.55 16.41; P89 1.78 5.46 18.68; H90 0.00 2.21 17.90; H91 2.07 6.84 18.86; H92 3.14 5.06 18.86"}, "difference_spectrum": {"about": "r²SCAN+rVV10's harmonic spectrum of the moving groups alone, after the step less before, for a field along the normal, with Gaussian lines 20 cm⁻¹ wide at half height. These are its largest peaks above 950 cm⁻¹ that come from the bands given, each as the km/mol of one line of the same height. A band that only shifts makes a loss beside a gain, though one of the two can be too low or too weak to be listed. Gases aren't included. Nor are any groups that were held, whose intensities can change by as much or more, as an adsorbate screens or turns them.", "peaks": [{"per_cm": 2363, "gain": 2.6, "mostly": "symmetric P–H stretch of PH₂ on Si"}, {"per_cm": 2150, "mostly": "Si–H stretch of SiH on three Si"}, {"per_cm": 1075, "mostly": "scissor of PH₂ on Si"}]}, "notes": ["No bands were calculated before the step, where the reacting site has only bare atoms."], "run_times": ["r²SCAN+rVV10 relaxation in VASP, after a rough warm-up in PBEsol (92 atoms): 530 s on 32 vCPUs (AMD EPYC).", "r²SCAN+rVV10 force constants and dipole derivatives by finite differences in VASP, after a rough warm-up in PBEsol, 2 runs (92 atoms): 1,933 to 4,860 s each on 32 vCPUs (AMD EPYC).", "r²SCAN+rVV10 forces in two fields along the normal in VASP, after a rough warm-up in PBEsol (92 atoms): 371 s on 32 vCPUs (AMD EPYC).", "rev-vdW-DF2 relaxation in VASP, after a rough warm-up in PBEsol (92 atoms): 792 s on 16 vCPUs (Intel Xeon).", "rev-vdW-DF2 force constants and dipole derivatives by finite differences in VASP, after a rough warm-up in PBEsol (92 atoms): 6,024 s on 16 vCPUs (AMD EPYC).", "rev-vdW-DF2 forces in two fields along the normal in VASP, after a rough warm-up in PBEsol (92 atoms): 541 s on 16 vCPUs (AMD EPYC).", "PBEsol relaxation in VASP, after a rough warm-up in PBEsol (92 atoms): 328 s on 16 vCPUs (AMD EPYC).", "PBEsol force constants and dipole derivatives by finite differences in VASP, after a rough warm-up in PBEsol (92 atoms): 3,459 s on 16 vCPUs (AMD EPYC).", "PBEsol Born charges by perturbation theory in VASP, after a rough warm-up in PBEsol (92 atoms): 1,335 s on 16 vCPUs (AMD EPYC).", "PBEsol forces in two fields along the normal in VASP, after a rough warm-up in PBEsol (92 atoms): 328 s on 16 vCPUs (AMD EPYC)."]}